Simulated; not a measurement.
{"formula": "Hf2ZrFe9", "space_group": "R-3m", "property": "magnetic moments under pressure", "method": {"name": "r²SCAN, from cells of slightly less and more volume with the shape and atoms relaxed, at 0 K", "program": "dft", "known_error": "In our tests of r²SCAN on three strongly magnetic metals, the net moment's fall with pressure was within 12% of the measured one in two of them, but three times too small in YFe₂, and in 29 crystals whose d ln m/d ln V was 1 or more, another meta-GGA found no magnetic order in half, and typically differed by a factor of two in the rest."}, "notes": ["The values leave out spin–orbit coupling.", "The remaining notes are on the crystal's structure and ground state.", "r²SCAN puts the magnetic metals Cr, Fe and Co too low in energy beside many of their compounds, so one that has been made can seem unstable, most of all where that element is among its competing phases.", "r²SCAN can give a metal moments that are too large, or that the real one lacks, and can choose the wrong order."], "values": {"log_moment_slope_with_log_volume": 0.9, "hydrostatic_bulk_modulus_GPa": 160}, "structure": {"cell": {"a": 4.946, "c": 23.863}, "sites": [["Hf", "6c", 0, 0, 0.1422], ["Zr", "3a", 0, 0, 0], ["Fe", "3b", 0, 0, 0.5], ["Fe", "6c", 0, 0, 0.3331], ["Fe", "18h", 0.1656, 0.8344, 0.2495]], "relaxed_in": "r²SCAN", "starting_structure": "a calculated one from the Alexandria database"}, "ground_state": {"method": "r²SCAN", "program": "dft", "energy_above_hull_meV_per_atom": 25, "magnetic_order": "ferrimagnetic"}, "notes_on_the_results": {"notes": ["With 2% less and more volume (steps of 0.02 in ln V), and the shape and atoms relaxed, in the same magnetic order, the pressure changes by +3.37 and −3.05 GPa, which is a bulk modulus of 160 GPa. Each 1% of volume changes a by 0.34% and c by 0.32%.", "The integral of the spin density's size, which is 2.26 μB per atom, changes by −1.80% when squeezed and by +1.82% when stretched, so d ln m/d ln V is 0.90. The net moment changes by −0.125 and +0.143 μB per formula unit."]}, "run_times": {"this_property": ["r²SCAN relaxation in a fixed cell, 5 runs (12 atoms, 500 k-points, spin-polarised): from 35 s (1 step) to 75 s (4 steps) on 16 vCPUs (Intel Xeon), summing to 4.7 min."]}}